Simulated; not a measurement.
{"formula": "K2RhF6", "space_group": "P-3m1", "property": "magnetocrystalline anisotropy and orbital moments", "method": {"name": "r²SCAN with spin–orbit coupling", "program": "dft", "known_error": "Our tests hardly cover such a crystal, and so don't give its error."}, "notes": ["In the calculated order, spins are opposed in all of the Rh–Rh pairs at 4.61 Å and in none at 5.72 Å. The real crystal's pattern can be another.", "With 4d and 5d ions we have set three insulators against measurements, whose sizes are uncertain by a factor of two or three. For SrRu₂O₆ and NaOsO₃ r²SCAN gave the measured easy axis, but a smaller size, by up to about five times, or fifteen with canting left out. For (NH₄)₂ReF₆, with rubidium standing in for its ammonium, it gave about twice the size that a powder's susceptibility suggests, and the other sign.", "The finest k-mesh has 240 points, with a smearing of 0.05 eV.", "The anisotropy is for 0 K, and includes the dipolar energy.", "The remaining notes are on the crystal's structure and ground state.", "r²SCAN can choose the wrong magnetic order, or give one to a crystal that really has none."], "caution": "Some of these results are doubtful; see the notes after them.", "structure": {"cell": {"a": 5.716, "c": 4.61}, "sites": [["K", "2d", "1/3", "2/3", 0.286], ["Rh", "1a", 0, 0, 0], ["F", "6i", 0.1618, 0.8382, 0.7707]], "relaxed_in": "r²SCAN", "starting_structure": "a calculated one from the Materials Project"}, "values": {"anisotropy_constant_MJ_per_m3": -6.43, "anisotropy_energy_meV_per_magnetic_atom": -5.2, "easy_plane_at_right_angles_to": "c", "direction_is_clear_of_the_known_error": null}, "ground_state": {"method": "r²SCAN", "program": "dft", "energy_above_hull_meV_per_atom": 0, "magnetic_order": "antiferromagnetic"}, "notes_on_the_results": {"notes": ["These values may be far off, even in sign, since it is an insulator whose Rh has 3 of one spin's d orbitals, and 2 of the other's, over 80% full.", "The anisotropy is from self-consistent runs with spin–orbit coupling, since second variation fails for it. In r²SCAN, without the coupling, the spin moments within atomic spheres are Rh ±0.59, F ±0.04 μB. Without spin–orbit coupling, and on a rough k-mesh, the gap is about 0.4 eV. With the coupling, the narrowest in the self-consistent runs is 0.40 eV.", "The spins come out lying in the plane at right angles to c. Along c they cost 5.23 meV per magnetic atom more, so K = −6.43 MJ/m³.", "No orbital moments are given, since they come from second variation, which fails for this crystal.", "The remaining notes are on the crystal's structure and ground state.", "Learned potentials relaxed some other structures of this formula and put them higher, and DFT didn't calculate them, so one may still be lower.", "Without a U, the gap in r²SCAN of a compound with moments on an open d shell can be several times too narrow.", "The ground state leaves out spin–orbit coupling, which is strong on Rh, and can change or remove the moments, and with them the order and any gap."]}, "run_times": {"this_property": ["r²SCAN single point with force-theorem magnetic anisotropy, stopped by an error (18 atoms, 75 k-points, spin-polarised): 15 s on 16 vCPUs (AMD EPYC).", "r²SCAN single point (18 atoms, 75 k-points, spin-polarised): 17 s on 4 vCPUs (AMD EPYC).", "pymatgen, Ewald sums of magnetic dipoles: 1 s on 4 vCPUs (AMD EPYC).", "r²SCAN+SOC single point, 4 runs (18 atoms): from 30 s (75 k-points) to 3.0 min (240 k-points) on 16 vCPUs (AMD EPYC), summing to 7.0 min.", "Together these used 2.0 vCPU-hours."]}}